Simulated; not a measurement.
{"fragment": "H", "formula": "H", "covered_by": "CH2CHCH2*, 3 in the cell, or 2.8 a nm²", "face": "Rh(211)", "about": "Part of a network of reactions for the thermal atomic layer deposition of Rh on itself. The slab was cut from the crystal at rev-vdW-DF2's lattice (a = 3.811 Å), and is 8.4 Å thick, with its lowest 50% of atoms held. It has (111) terraces three atoms wide, between (100) steps. In rev-vdW-DF2's tests of this slab with Cl, CO and an adatom, a finer k-mesh than the energies' moved an energy of adsorption by up to 0.02 eV (1.3%), a wider cell (where the site was the same) by 0.006 eV (0.4%), and more held layers by 0.03 eV (1.7%), where the percentages are of those energies' mean size. The clean slab has no moment in rev-vdW-DF2, but r²SCAN+rVV10 has a magnetic state that is 2 meV an atom lower, which isn't used.", "method": "Plane-wave PAW DFT in our DFT code. rev-vdW-DF2 made the structures and vibrations, from starts that learned potentials proposed, and r²SCAN+rVV10, optB88-vdW and RPBE are single points on those structures. optB88-vdW is close kin to rev-vdW-DF2, so their agreement shows little. RPBE has no dispersion, so it binds large fragments too weakly, to the slab and to each other. A star marks what is adsorbed. Energies are electronic, with no zero-point energy unless they say so. PET-MAD ran with D3 dispersion. The slab is Rh72, with its lowest 36 atoms held, in a cell of 1.07 nm² by 25 Å, with a dipole correction. Its k-mesh is 2×2 shifted for structures and 3×3 for energies, which are extrapolated from a Gaussian smearing of 0.2 eV. Each energy had a search for lower electronic states. rev-vdW-DF2's also tested for a magnet, and the other methods have spin only where it found one. In a bond or a structure the slab's atoms are marked (s) and the layer's (l), and z is from the slab's highest atom under the layer alone. Atoms count as bonded within 1.22 times the sum of their covalent radii plus 0.1 Å, and hollows of different stacking aren't told apart. Wavenumbers are with the slab held still, so by the reduced mass the stretch of a bond to one of its atoms is too low, by up to about half where that atom is much the lighter. The layer is held still too, so the stretch of a heavy atom's bond to one of its light atoms can be several times too low. The layer's copies are spectators, and whatever the equation names is added to them. Every structure has that same count, which stay whole on the slab but are arranged anew, and its energy is taken against the layer alone, as its own search arranged it, which needn't be the lowest way. What is added can squeeze the spectators into the rest of a small cell, which can cost more than on a wide face at this coverage. Only a metal atom that is added, bare or in a complex, may bond to spectators, and not if one of its ligands is their like. Any other bond to one counts as another species, and so as another step. Whether such a layer would form, or last at a process's temperature, isn't tested here.", "the_layer_alone_in_rev-vdW-DF2": {"copies_by_their_bonds": {"C to 1 Rh (×3)": 3}}, "known_errors": ["Against 9 binding energies of H, O and small molecules on Ru, Rh and Ir, derived from measurements, the mean absolute error was 0.33 eV (29% of the mean size) in rev-vdW-DF2, 0.49 (43%) in r²SCAN+rVV10, 0.33 (29%) in optB88-vdW and 0.29 (25%) in RPBE. In rev-vdW-DF2, all of them were too strong. RPBE's error is mostly that of NH₃ and two alkanes, which it binds too weakly or not at all. In rev-vdW-DF2, 7 differences between them of over 0.2 eV (0.61 on average) were 25% off, and 100% had the right sign. So rev-vdW-DF2 missed our pass mark (0.2 eV and 25%, with differences under 50% off and 85% right in sign). Trends between faces are barely tested. No measured case had a halogen, a precursor or a large ligand, or was on Mo or a compound.", "That check is of clean faces. Among spectators only two values were checked, water's binding among O on Ru and CO's barrier to burning among O on Rh (with 0.44 of a layer, against the measured 0.5), and the mean absolute error was 0.18 eV (20% of the mean size) in rev-vdW-DF2, 0.33 (37%) in r²SCAN+rVV10, 0.18 (21%) in optB88-vdW and 0.27 (30%) in RPBE. These are too few for a pass.", "A lower arrangement may exist. A fragment that is no step's reactant has seldom had such a start.", "Of 161 random states and tops on covered faces, a search twice as long from another seed found one lower by over 0.1 eV for 29 (18%), by 1.12 eV at most, and only a higher one for 25. It found one for 1 of the 2 that had none.", "In 14 random cases with no spin in the narrower cells, VASP's r²SCAN+rVV10 gave the saddles' heights over their two ends within 0.008 eV of this program's on average (1.0% of their mean size), and 0.04 eV at worst."], "search": "The learned potential PET-MAD relaxed 68 starts, and then 32 changes to the lowest. Some were set aside, as it bonded to a spectator (2 starts); a spectator broke up (1 start). Another learned potential relaxed the lowest again. DFT relaxed 5 of the proposed structures.", "reaction": "0.5 H2(g) → H*", "its_energy_eV": {"covered": {"rev-vdW-DF2": -0.44, "r²SCAN+rVV10": -0.57, "optB88-vdW": -0.37, "RPBE": -0.26, "range": "0.31 eV, 76% of their mean size (0.20 eV without RPBE)", "signs": "agree"}, "clean": {"rev-vdW-DF2": -0.56, "r²SCAN+rVV10": -0.68, "optB88-vdW": -0.52, "RPBE": -0.43}}, "rise_from_the_clean_face_eV": {"rev-vdW-DF2": 0.12, "r²SCAN+rVV10": 0.11, "optB88-vdW": 0.15, "RPBE": 0.17, "range": "0.06 eV, 44% of their mean size (0.04 eV without RPBE)", "signs": "agree"}, "in_rev-vdW-DF2": {"bonded": "H to 3 Rh", "bonded_on_the_clean_face": "H to 2 Rh", "bonds_to_the_slab_Å": {"H1–Rh(s)": [1.84, 1.85, 1.85]}, "bader_charge_e": -0.15, "work_function_eV": {"the_layer_alone": 4.25, "with_it": 4.25}, "wavenumbers_cm-1": "682 768 1117", "to_the_nearest_spectators_Å": ["H1–C(l) 3.21", "H1–H(l) 4.31", "H1–H(l) 4.94"], "structure_Å": "H1 0.00 0.00 -0.29; Rh(s) -1.34 0.53 -1.45; Rh(s) 0.77 -1.23 -1.44; Rh(s) 1.13 1.38 -0.77; C(l) -1.85 -1.30 1.98; H(l) -3.37 0.92 2.23; H(l) 1.48 3.83 2.46"}, "run_times": ["a search for a fragment's layers with the learned potential PET-MAD (152 atoms): 5,100 s on 16 vCPUs (AMD EPYC).", "anneals by molecular dynamics, and relaxations with a learned potential, and not DFT (96 atoms): 37 s on one shared H100.", "relaxations with a learned potential, and not DFT, 2 runs (96 to 97 atoms): 2 to 4 s each on one shared H100.", "rev-vdW-DF2 relaxation of a slab in our DFT code, 9 runs (96 to 97 atoms): 194 to 557 s each on 16 vCPUs (AMD EPYC, Intel Xeon).", "rev-vdW-DF2 single point on a slab in our DFT code, with a search for lower electronic states, 5 runs (96 to 97 atoms): 27 to 535 s each on 16 vCPUs (AMD EPYC).", "a search for a fragment's poses with the learned potential PET-MAD (73 atoms): 53 s on 16 vCPUs (AMD EPYC).", "a search for a fragment's poses among spectators with the learned potential PET-MAD (97 atoms): 581 s on 16 vCPUs (AMD EPYC).", "r²SCAN+rVV10 single point on a slab in our DFT code, with a search for lower electronic states, 2 runs (96 to 97 atoms): 191 to 517 s each on 16 vCPUs (AMD EPYC, Intel Xeon).", "optB88-vdW single point on a slab in our DFT code, with a search for lower electronic states, 2 runs (96 to 97 atoms): 102 to 161 s each on 16 vCPUs (Intel Xeon).", "RPBE single point on a slab in our DFT code, with a search for lower electronic states, 2 runs (96 to 97 atoms): 49 to 71 s each on 16 vCPUs (AMD EPYC, Intel Xeon).", "rev-vdW-DF2 force constants of an adsorbate by finite differences in our DFT code (97 atoms): 115 s on 16 vCPUs (AMD EPYC)."]}